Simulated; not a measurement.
{"formula": "RbGaCr2O8", "space_group": "C2/m", "property": "point defect", "of": {"defect": "Cr on Ga's site"}, "method": {"name": "r²SCAN supercell at one k-point, searched from several starting structures in PBEsol, relaxed in VASP, given its energies by single points in our DFT code, corrected for its size, and set against HSE06's band edges", "program": "VASP 6.6.1 for the supercells' structures, with our DFT code for their energies, our DFT code for the band edges and the permittivity, and pydefect 0.10.1 for the correction", "known_error": "This sort of defect wasn't checked systematically, but donors' levels deeper than 0.1 eV were 0.4 eV from measured ones on average, and anion vacancies' 0.6 eV; formation energies were 0.5 eV off for Schottky and Frenkel pairs, nearly all in halides, and a like calculation of neutral oxygen vacancies was 0.8 eV off. All those tests but the oxygen vacancies' had VASP's energies for the supercells, and not our DFT code's. The cells weren't relaxed again in our DFT code, which would usually change the energies only slightly. A capture's relaxation and emission peak are more sensitive to that."}, "notes": ["Charges from +3 to −1 were calculated, in a supercell of 48 atoms whose images lie 9.7 Å apart. There, at one mean-value k-point, away from Γ, VASP relaxed 26 defect structures with PBEsol, and then, with r²SCAN, the best at each charge that the defect held. A relaxation stops, often at its first step in the second functional, once it is predicted to gain under 4 meV more in the first or 8 meV in the second, and that gain is counted. One that runs out of steps may have up to 50 meV left. The size correction (after Kumagai and Oba) uses a static permittivity of 5.4 to 9.1 by axis.", "The remaining notes are on the crystal's structure and ground state.", "In a chromate or an alkali metal's vanadate, the gap in r²SCAN can be too wide, as four were by 15 to 23% in our tests."], "caution": "Some of these results are doubtful; see the notes after them.", "structure": {"cell": {"a": 8.59, "b": 5.442, "c": 8.035, "beta": 95.94}, "sites": [["Rb", "2a", 0, 0, 0], ["Ga", "2c", 0, 0, 0.5], ["Cr", "4i", 0.3771, 0, 0.695], ["O", "4i", 0.2278, 0, 0.5518], ["O", "4i", 0.3231, 0, 0.8794], ["O", "8j", 0.0159, 0.2491, 0.327]], "relaxed_in": "r²SCAN", "starting_structure": "a calculated one from the Materials Cloud three-dimensional crystals database, as copied in the data set Massive Atomic Diversity"}, "values": {"host_band_gap_eV": 3.76, "stable_charges": [2, 1, 0], "further_charges_may_be_stable": true, "transition_levels": [{"charges": "+2/+1", "above_valence_band_eV": 0.33, "below_conduction_band_eV": 3.43}, {"charges": "+1/0", "above_valence_band_eV": 1.36, "below_conduction_band_eV": 2.4}], "formation_energy_with_fermi_level_at_valence_band_top_eV": {"+3": -1.2, "+2": -1.66, "+1": -1.33, "0": 0.03, "-1": 4.01}, "formation_energy_with_fermi_level_in_mid_gap_eV": 0.03, "growth_for_these_energies": {"chemical_potentials_from_elements_at_0_K_eV": {"Cr": -5.53, "Ga": -4.36}, "in_equilibrium_with": ["solid Ga₂O₃ from the Materials Project", "solid Rb₂Cr₂O₇ from the Materials Project", "solid RbCr₃O₈ from the Materials Project"]}, "unpaired_electrons": {"+2": 1, "+1": 2, "0": 3}, "capture_of_a_carrier": {"charge_before": 1, "captures": "electron", "zero_phonon_line_eV": 2.4, "relaxation_energy_eV": 0.6, "mean_phonon_energy_meV": 96, "huang_rhys_factor": null, "classical_barrier_to_nonradiative_capture_eV": null, "emission_peak_if_radiative_eV": 1.8, "emission_width_at_300_K_eV": 0.58}}, "ground_state": {"method": "r²SCAN", "program": "our DFT code", "energy_above_hull_meV_per_atom": 0, "magnetic_order": "none"}, "notes_on_the_results": {"notes": ["Aligned by the mean electrostatic potential, HSE06's valence-band top lies 0.67 eV below r²SCAN's, and its conduction-band bottom 0.44 eV above r²SCAN's, whose gap is 2.65 eV with the supercell's settings. Unless it is said below, a deep level stays put while those edges move, so its depth changes by that edge's shift.", "The formation energies and levels are from single points in our DFT code with r²SCAN, at the same k-point, on the structures that VASP relaxed: the perfect cell's and the defect's at charges of +3, +2, +1, 0 and −1. The elements' energies are our DFT code's too, as the chemical potentials are. The structures, the spins, the orbitals that decide which states count and the relaxation that follows a capture are VASP's. So are r²SCAN's own gap and band edges above, and the energy by which the perfect crystal traps a carrier, which therefore compares only roughly with the energies here.", "No negative state was found to be stable in the gap (though the crossing (0/−1) lies only 0.21 eV inside the conduction band).", "At a charge of +2, with one unpaired electron and 72% of the atoms' spin on one Cr, it has 6 O at 1.84 Å, where Ga had 6 O at 1.96 Å. At a charge of +1, with two unpaired electrons and 78% of the atoms' spin on one Cr, it has 6 O at 1.87 to 1.91 Å, where Ga had 6 O at 1.96 Å. At a charge of 0, with three unpaired electrons and 79% of the atoms' spin on one Cr, it has 6 O at 1.92 Å, where Ga had 6 O at 1.96 Å.", "By these energies the crystal can't form from O₂ at 1000 K and 1 bar (−1.10 eV for O), so the growth that needs the least of that gas is taken, whether or not it is the best.", "At a charge of +1 the defect can capture an electron from the conduction-band bottom, which frees 2.40 eV. The atoms then move, by 1.0 amu^½ Å in mass-weighted distance, and give 0.60 eV to phonons, so the emission peaks at 1.80 eV. Of that relaxation, 0.34 eV is the correction for the cell's size, mostly for the ions' polarisation beyond it. The motion and its forces are only those within the cell. By the forces that set off that motion, the phonons' mean energy is 96 meV. That makes the band 0.56 eV wide at half its height in the cold, and 0.58 eV at 300 K. The classical barrier to capture and the Huang–Rhys factor are too sensitive to the small forces that were left on the initial structure to be given. Any error in HSE06's gap passes into these energies. Stiff modes rule the phonons' mean energy, so a Huang–Rhys factor made from it would be a lower bound. This isn't the light of a transition within Cr's own d or f shells, which wasn't calculated. The electron is taken from its band's edge, though by this method it first traps itself in this crystal, by 0.55 eV, which would lower the zero-phonon line by as much. In our tests in GaN, this method's emission peaks were 0.15 to 0.9 eV too low.", "At a charge of +1 at least one starting structure didn't settle, or rearranged the whole cell, and is left out. Where Cr has a partly filled d or f shell, its levels are less sure, since r²SCAN misplaces such a shell. At a charge of +3 a state with two unpaired electrons lay lowest in PBEsol, but had some of its charge in a band. So the one that was kept, with no unpaired electrons, may be an excited state, and that charge more stable than it seems.", "With the Fermi level less than 1.33 eV above the valence-band top its energy is below zero, so it would form until it had pushed the Fermi level back.", "At a charge of +3 and −1, where it isn't stable, the last carriers may be the band's own, which only so small a cell holds near the defect. The size correction reaches 2.6 eV, so the energy at a charge of +3 is less sure. The level (+2/+1) lies inside r²SCAN's own valence band, and would leave the gap if it moved with that edge to HSE06's. By this method, the last hole at a charge of +2 is bound hardly more deeply, if at all, than one that traps itself in the perfect crystal, which gains 0.38 eV with its self-interaction avoided. So it may belong or pass to the host, and that charge may not be stable. Only the nearest neighbours are listed, so longer bonds may be left out. In such a compound of Cr, HSE06's gap may be too wide as well as too narrow, and the levels' depths err with it. The edges' error also passes into the formation energies of charged states, and of those with a shallow or localised carrier."]}, "run_times": {"this_property": ["Our DFT code, r²SCAN single point (12 atoms, 48 k-points): 9 s on 4 vCPUs (Intel Xeon).", "Our DFT code, HSE06 single point with band energies (12 atoms, 63 k-points, bands at 5 k-points): 86 s on 16 vCPUs (AMD EPYC).", "Our DFT code, r²SCAN single point with band energies (12 atoms, 108 k-points, bands at 4 k-points): 12 s on 4 vCPUs (Intel Xeon).", "Our DFT code, r²SCAN DFPT Γ-point phonons, permittivity and Born charges with their ground state (12 atoms, 96 k-points, further k-points of its own for the field's response): 29 s on 16 vCPUs (AMD EPYC).", "pydefect, finite-size charge corrections, 26 runs: 1 to 3 s each on 4 vCPUs (AMD EPYC), summing to 51 s.", "Our DFT code, r²SCAN single point, 6 runs (48 atoms, 1 k-point): from 11 s to 2.8 min (spin-polarised, charged cell) on 4 vCPUs (Intel Xeon), summing to 8.7 min.", "Its runs, timed or not, include those on the perfect crystal, and any on an element, but not those behind its hull of competing phases."]}}